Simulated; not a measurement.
{"formula": "BiMn2SnO6", "space_group": "P1", "property": "electric field gradients and quadrupole couplings", "method": {"name": "r²SCAN+U (U = 1.7 eV on Mn)", "program": "dft", "known_error": "In our tests on 74 crystals, none a known magnet or with a U, 83 quadrupole couplings lay typically 10% from the measured ones, but small ones can be far off, and in four salts with nearly degenerate d orbitals Fe's Mössbauer splittings were mostly 1.6 to 3 times too large."}, "notes": ["The gradients are for atoms at rest. Vzz is the tensor's principal value of largest size. A coupling is the size of eQVzz/h, for the isotope's tabulated quadrupole moment Q (Stone, IAEA, INDC(NDS)-0833, 2021, and for Bi arXiv:2503.19488). A site's number counts its element's sites in the structure's order. The gradients are calculated with harder PAW data than usual, which can change the gradients at elements other than Bi by about a tenth.", "Spin–orbit coupling is left out, which can move the gradients at and beside Bi and Sn. In our tests it moved some heavy elements' by next to nothing, and Bi's in Bi₂Se₃ by over half.", "The gradients are those of the magnetic state, whose order, uneven filling of the orbitals or slight distortion can give a site a gradient or an asymmetry that the structure's symmetry forbids. Where it makes a site's atoms differ, the largest is given. An NQR line leaves out the hyperfine field of that order, which would split it.", "The remaining notes are on the crystal's structure and ground state.", "In our tests on oxides, the gap in r²SCAN with a U missed measured ones by 0.5 eV on average, and was about as often too wide as too narrow.", "r²SCAN+U can choose the wrong magnetic order, or give one to a crystal that really has none."], "caution": "The crystal's structure or ground state is in some doubt; see the notes after the results.", "structure": {"cell": {"a": 5.32, "b": 5.429, "c": 5.789, "alpha": 62.41, "beta": 64.75, "gamma": 62.03}, "sites": [["Bi", "1a", 0, 0, 0], ["Mn", "1a", 0.2244, 0.1945, 0.365], ["Mn", "1a", 0.7335, 0.7233, 0.8119], ["Sn", "1a", 0.5241, 0.5103, 0.4439], ["O", "1a", 0.1409, 0.8136, 0.6074], ["O", "1a", 0.3429, 0.5351, 0.1721], ["O", "1a", 0.4327, 0.1198, 0.6206], ["O", "1a", 0.5811, 0.9032, 0.148], ["O", "1a", 0.7955, 0.4144, 0.6586], ["O", "1a", 0.9309, 0.3362, 0.1726]], "relaxed_in": "r²SCAN+U (U = 1.7 eV on Mn)", "starting_structure": "a calculated one from the Alexandria database"}, "values": {"sites": {"Bi": {"Vzz_1e21_V_per_m2": 15.2, "asymmetry": 0.56, "Vzz_axis": "at 75° to its shortest bond (to O)", "isotope": "209Bi", "quadrupole_coupling_size_MHz": 155, "highest_NQR_line_MHz": 25.2}, "Mn1": {"Vzz_1e21_V_per_m2": -3.49, "asymmetry": 0.55, "isotope": "55Mn", "quadrupole_coupling_size_MHz": 27.9, "highest_NQR_line_MHz": 7.94}, "Mn2": {"Vzz_1e21_V_per_m2": -2.94, "asymmetry": 0.48, "isotope": "55Mn", "quadrupole_coupling_size_MHz": 23.5, "highest_NQR_line_MHz": 6.77}, "Sn": {"Vzz_1e21_V_per_m2": 6.39, "asymmetry": 0.59}, "O1": {"Vzz_1e21_V_per_m2": -5.88, "asymmetry": 0.7, "isotope": "17O", "quadrupole_coupling_size_MHz": 3.64, "highest_NQR_line_MHz": 1.01}, "O2": {"Vzz_1e21_V_per_m2": -4.45, "asymmetry": 0.73, "isotope": "17O", "quadrupole_coupling_size_MHz": 2.76, "highest_NQR_line_MHz": 0.762}, "O3": {"Vzz_1e21_V_per_m2": -4.53, "asymmetry": 0.78, "isotope": "17O", "quadrupole_coupling_size_MHz": 2.8, "highest_NQR_line_MHz": 0.769}, "O4": {"Vzz_1e21_V_per_m2": 3.58, "asymmetry": 0.29, "isotope": "17O", "quadrupole_coupling_size_MHz": 2.22, "highest_NQR_line_MHz": 0.654}, "O5": {"Vzz_1e21_V_per_m2": 7.09, "asymmetry": 0.57, "isotope": "17O", "quadrupole_coupling_size_MHz": 4.39, "highest_NQR_line_MHz": 1.25}, "O6": {"Vzz_1e21_V_per_m2": -4.43, "asymmetry": 0.15, "isotope": "17O", "quadrupole_coupling_size_MHz": 2.74, "highest_NQR_line_MHz": 0.819}}}, "ground_state": {"method": "r²SCAN+U", "program": "dft", "energy_above_hull_meV_per_atom": 84, "magnetic_order": "antiferromagnetic"}, "notes_on_the_results": {"notes": ["By Löwdin's projections, Bi's p orbital along the axis of Vzz holds 0.52 electrons, and the two across it 0.54 each on average. These counts move charge from anions to cations, so they compare only between sites with like neighbours, and to about 0.03 electron. In our tests an imbalance of under 0.2 electron followed the gradient poorly.", "The remaining notes are on the crystal's structure and ground state.", "The electrons with a U may settle in several states, and this is the lowest that a search found in this cell."]}, "run_times": {"this_property": ["r²SCAN+U single point with electric field gradients (20 atoms, 196 k-points, spin-polarised, 800 eV cutoff): 1.8 min on 16 vCPUs (AMD EPYC).", "r²SCAN+U single point (20 atoms, 196 k-points, spin-polarised): 1.9 min on 16 vCPUs (AMD EPYC).", "Together these used 59 vCPU-minutes."]}}